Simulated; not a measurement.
{"film": "IrSi", "face": "IrSi(011)", "precursor": "Ir(acac)(CO)2", "co_reactants": ["SiCl4", "H2"], "abbreviations": {"Hacac": "acetylacetone (enol), C5H8O2", "acac": "acetylacetonate, C5H7O2"}, "about": "A calculated cycle of thermal atomic layer deposition (ALD), in growth on one face of the film itself, so it says nothing of nucleation on another material. Its values are calculated, and use a measurement only where they say so. The precursor and the process may never have been tried, and volatility wasn't calculated. * marks an adsorbed species, (g) a gas and (s) a solid. Formulas show which atoms are joined, and no multiple bonds.", "caveat": "In rev-vdW-DF2's tests of this slab with Cl, CO and an adatom, a finer k-mesh than the energies' moved an energy of adsorption by up to 0.03 eV (1.6%), and more held layers by 0.07 eV (4.1%), where the percentages are of those energies' mean size.", "series": ["Thermal ALD on IrSi(011) with SiCl4 and then H2, in which the metal's precursor changes", "Thermal ALD on IrSi(011) from Ir(acac)(CO)2, in which the co-reactant changes", "Thermal ALD from Ir(acac)(CO)2 and SiCl4 and then H2, in which the film or its face changes"], "conditions": "Ir(acac)(CO)2 at 10 Pa for 2 s, then SiCl4 at 100 Pa for 10 s, then H2 at 100 Pa for 10 s, each followed by 5 s in vacuum.", "method": {"slab": "The slab was cut from the crystal at rev-vdW-DF2's lattice (a = 5.556, b = 3.295, c = 6.265 Å), and is 7.4 Å thick, with its lowest 50% of atoms held and Si outermost. In rev-vdW-DF2 it had the lowest surface energy, by only 1 to 3%, of 38 endings of 9 low-index faces that aren't polar, each in its smallest cell, at chemical potentials midway between those of the film's equilibria with its two neighbouring solids.", "dft": "Plane-wave PAW DFT in our DFT code. Each adsorbed fragment and each step was calculated alone on a slab about 11 to 14 Å wide. Learned potentials proposed poses and paths, and rev-vdW-DF2 gave the structures and the adsorbates' harmonic vibrations. r²SCAN+rVV10, optB88-vdW and RPBE are single points on those. optB88-vdW is close kin to rev-vdW-DF2, so their agreement shows little. RPBE has no dispersion, and can leave a molecule unbound on those structures, which acts as a false barrier to its landing, so its kinetics means little for bulky precursors.", "network": "The steps were listed by rule: the loss of each ligand, the scissions of small fragments, chosen transfers of H and of ligands, and the ways to volatile products. A step outside that list may be faster. A metal complex or silane that any of our cycles doses is taken only in the pose in which it lands, even where a step makes it on the face. Some have a form that is lower by 0.2 to about 2 eV, so such a step can be far too slow. A larger ligand breaks down only by the one or two routes that a rough search with the learned potential PET-MAD found easiest, and takes H in one order. That choice matters: for one Ru precursor, adding other cycles' carbon fragments cut the growth 7 to 600 times, and the precursor's own deposition thousands of times.", "rates": "Harmonic transition-state theory, on the adsorbates' own modes less a saddle's lowest, with those under 50 cm⁻¹ raised to that, and ideal gases with their full entropy. There's no tunnelling, and equivalent paths count once. Diffusion and a molecule's landing in its adsorbed state are assumed to have no barrier. An atom joins or leaves a solid, with no barrier, as a bare adatom. On a flat face a lone one usually lies well above the solid, so the last ligand may leave more easily at a real step or island. A metal atom can also do so with one of the face's O, as at a kink, and in a further run with one halogen. Either can give etching, which may or may not be real. Where DFT's layers of a compound film's own elements, or of Al or Zn, gather into islands, atoms also pass straight between those and the solids, which can speed etching as well as growth, though a step's values are a lone adatom's. Other atoms first have to leave theirs.", "simulation": "Our own mean-field rate equations, with 15 sites a nm² and nothing fitted to measurements, ran from the clean face for up to 100 cycles. Residues can go on building up for thousands, so even a growth that isn't marked as still changing may later fall, or stop. By-products never return, one with a metal, Si or B but no C or H leaves no faster than its vapour pressure in that functional allows (where it isn't also a reactant, and the calculated solids and 100 Pa of O2 can make it up; RPBE's is often many powers of ten above the others', and can give false etching), and the face keeps its structure. In a cycle, residues stay on top and block the face, and a solid that their chemical potentials favour is only noted. The precursor was also run by itself, on the steps that all its cycles on this face share, and once more with its metal's carbides, nitrides, oxides and phosphides free to grow and one atomic layer of the film within reach. Any carbon of its own can also become graphite, with no barrier, in a third such run, and in no other. In those three its own O, and its N except on a nitride, are crowded as its other fragments are. No other solid has a surface of its own, so the model can miss the growth of an oxide that ends a real window. The cycles ended sooner only where they repeated exactly, or were very slow to integrate. Any others are marked as still changing if their deposit varied by over 5% plus 0.005 atoms a nm² in the last 30, unless they swing. A swing's mean can depend on the time steps. The metal and each calculated compound of the film's two elements can grow, with no barrier to nucleation or to mixing, though a bare metal atom reaches a compound only through its pure solid, and one atomic layer of the earlier film can react in each cycle, or in the whole of a reactant's run by itself. Many windows rest on that depth. Si or B that nothing takes up stays adsorbed, so its dose limits itself by assumption. Bare foreign adatoms that are under 1e-20 a site name no solid, unless the face also holds islands of them, or bare carbon chains. A gas whose solids weren't calculated is assumed to have another halide's vapour pressure: IrCl3 takes IrI3's. In rev-vdW-DF2 at 300 °C, 37 pairs of one metal's like chlorides, bromides and iodides, of which at least one was under 100 Pa, differed by a mean 0.8 powers of ten (6% of the free energy of vaporisation), and Mo's and Rh's fluorides by up to 4.", "crowding": "A fragment's binding weakens as in DFT's layers of it, or of one with the same two or more atoms other than H, and steeply beyond the densest, which a small cell can make too sharp for a large ligand. Any other, and NH3, is raised by the layer's spreading pressure times its van der Waals footprint, and if it's volatile by at most its binding. Any attraction in DFT's layers is left out, unless single atoms gather into islands. A gas with a calculated vapour pressure counts as volatile above 1e-4 Pa, a sharp switch that can itself start or stop the growth. Only this cycle's own layers lend their curves, so another cycle on this face may crowd the same fragment differently. A molecule that may lie on top of the layer takes almost no room, so one that evaporates slowly can pile up past a layer. A metal complex's saddle is raised as its reactants are, and any other by the mean of its two sides. There are no hydrogen bonds between unlike species, so NH3 and H2O are hindered too much. In 5678 of our rev-vdW-DF2 calculations of a fragment or a saddle in a layer of another, made after this rule was chosen, the mean rise was 0.52 eV, and 0.80 eV by this rule, whose mean error was 0.50 eV (77% of the rises' mean size). 40% of those layers were of O, CO, Cl or F, and 75% on pure metals. A full layer can jam, since a step's products need their whole size in it, which can give a false lack of growth. Growth can be very sensitive to those sizes: making one residue 7% smaller cut one cycle's a hundredfold, and giving fragments that differ only in H their own sizes, in place of one, moved some onsets by over 200 K, in several functionals alike. The model also assumes that H crowds only H, that bare metal atoms crowd only each other, that a co-reactant's own O, N, halogen, Si, B, Al or Zn species crowd only each other (but for O beside a halide or oxide precursor), and that all the rest crowd each other. In DFT's layers those groups do crowd each other. The assumption stands in for a real layer's defects and for reactions on top of it, so the groups' amounts can add up to more than a real face holds. One further run has a single group. Where a layer was calculated in two cells, and its lone fragment binds more strongly in the wider one than in the narrower, that gain is left out, as is any smaller repulsion."}, "checks_against_measurements": ["This model missed our pass mark against published processes (70% of each outcome right, and temperatures within 50 K, better than guessing their median and 75% in order). So did an earlier version, whose cases guided its changes. It ran at its own doses, on flat faces, and is fitted to no case, but wasn't built blind to any. Growth counted, self-limited or not, at any temperature that the paper tried, unless one foreign solid stayed favoured. The figures are rev-vdW-DF2's. Its new cases are too few for a pass. Of 6 processes that grew the metal, it grew it in 3, but all of those are just old cases with one more dose. In 6 that grew an oxide or a nitride, it grew no metal, but nothing else either. For 7 precursors, its temperatures of decomposition were a mean 219 K from the published ones (42% of the absolute temperature; +162 K with its sign), or 120 K (23%; +40 K) if their carbon can become graphite, against 85 K for guessing their median. Many of the published ones are only upper bounds, and one is disputed. On the old cases, which are no test of the changes, it grew the metal in 19 of the 24 that did (RPBE in 4, and rev-vdW-DF2 in 2 if every adsorbate crowds every other), and wrongly in 3 of the 11 that didn't. It was off by 78 K (16%; +58 K) in 18 lowest reported temperatures of growth, against 47 K for guessing, and by 267 K (50%; +255 K) in 8 of decomposition, or 126 K (24%; +37 K) with graphite, against 86 K. Temperatures outside 50 to 650 °C count as those ends, and without graphite 9 of the 15 precursors didn't decompose below 650 °C. Most of the processes that grew the metal burn the ligands of Ru, Rh or Ir, and none confirms the model's growth from a chloride, or of a silicide or an aluminide.", "Against the tabulated enthalpies of 26 whole reactions of 12 precursors (halides, carbonyls and RuO₄), for each molecule of precursor, the mean absolute error was 1.57 eV (47% of the mean size) in rev-vdW-DF2, 1.59 (47%) in r²SCAN+rVV10, 1.94 (57%) in optB88-vdW and 1.76 (52%) in RPBE. Every one was too far uphill in every method, so the methods' spread doesn't show this error. VASP repeated three of them in all but RPBE, and was a further 0.05 to 0.36 eV uphill (2% to 13% of the error). In rev-vdW-DF2, 93 differences between them of over 0.3 eV (5.1 on average) were 15% off, and 95% had the right sign. So rev-vdW-DF2 missed our pass mark (0.5 eV and 15%). For 3 that burn two precursors' ligands, the mean absolute error was 5.53 eV (8.9% of the mean size) in rev-vdW-DF2, 4.46 (7.1%) in r²SCAN+rVV10, 5.67 (9.1%) in optB88-vdW and 4.88 (7.8%) in RPBE. So rev-vdW-DF2 missed our pass mark (the same).", "Against 15 barriers of small molecules on Ru, Rh, Ir and NiAl, derived from measurements (three are those of functionals that match molecular beams, one of them RPBE), the mean absolute error was 0.41 eV (46% of the mean size) in rev-vdW-DF2, 0.50 (55%) in r²SCAN+rVV10, 0.35 (39%) in optB88-vdW and 0.16 (18%) in RPBE. On average rev-vdW-DF2 put the 7 from the gas 0.56 eV (77%) too low, the 5 splittings on the surface 0.29 eV (31%) too low and the 3 recombinations 0.28 eV (22%) too high. In rev-vdW-DF2, 29 differences between them of over 0.2 eV (0.87 on average) were 58% off, and 86% had the right sign. So rev-vdW-DF2 missed our pass mark (0.2 eV and 25%, with differences under 50% off and 85% right in sign). RPBE met it. Trends between faces are barely tested. No measured case had a halogen, a precursor or a large ligand, or was on Mo or a silicide.", "Against 9 binding energies of H, O and small molecules on Ru, Rh and Ir, derived from measurements, the mean absolute error was 0.33 eV (29% of the mean size) in rev-vdW-DF2, 0.49 (43%) in r²SCAN+rVV10, 0.33 (29%) in optB88-vdW and 0.29 (25%) in RPBE. In rev-vdW-DF2, all of them were too strong. RPBE's error is mostly that of NH₃ and two alkanes, which it binds too weakly or not at all. In rev-vdW-DF2, 7 differences between them of over 0.2 eV (0.61 on average) were 25% off, and 100% had the right sign. So rev-vdW-DF2 missed our pass mark (0.2 eV and 25%, with differences under 50% off and 85% right in sign). Trends between faces are barely tested. No measured case had a halogen, a precursor or a large ligand, or was on Mo or a compound."], "this_network": {"fragments": 81, "steps": {"with a saddle": 108, "with no saddle on their lowest proposed path": 7, "with an estimated top": 4, "dropped, since a fragment of theirs falls apart by itself": 1}, "layers": 17}, "how_steps_are_given": "Each functional's list is the reaction energy and the barrier (electronic, in eV), and log10 of the rate constant per second at 200, 300 and 400 °C. All are for the bare face, and count from reactants that lie apart, so crowding changes them. A rate is the constant times each reactant's coverage, and a landing's is for one site at its dose's pressure. The bonds and the prefactor are rev-vdW-DF2's, and the prefactor goes with the electronic barrier at 300 °C. The lists of fastest steps rank only scissions, chosen transfers and desorption, and not additions or most other reverse steps, which may be faster.", "cycle": {"simulation": "rev-vdW-DF2's at 300 °C", "outcome": "self-limited growth, off the film's composition", "its last cycle's balance for each Ir atom, to two figures, without traces but with side reactions, which an endless supply of gas can make huge": "Ir(acac)(CO)2(g) + 0.053 SiCl4(g) + 0.088 H2(g) → 0.051 Ir3Si(s) + 0.84 Ir(s) + 0.97 CH3C(O)CHCCH2(g) + 0.52 CO2(g) + 1.5 CO(g) + 0.21 HCl(g) + 0.46 H2O(g)", "route": "One closed route along that cycle's net flows, for one unit of Ir. Others run beside it, so its net reaction needn't be the balance. On balance this route takes up no SiCl4 and H2.", "net": {"reaction": "Ir(acac)(CO)2(g) → Ir(s) + CH3C(O)CHCCH2(g) + 1/2 CO2(g) + 3/2 CO(g) + 1/2 H2O(g)", "electronic energy, and free energy at 200, 300 and 400 °C with each gas at 1 bar, in eV": {"rev-vdW-DF2": [2.66, 0.55, 0.15, -0.24], "r²SCAN+rVV10": [2.88, 0.77, 0.37, -0.02], "optB88-vdW": [2.72, 0.61, 0.21, -0.18], "RPBE": [2.47, 0.36, -0.03, -0.43]}, "agreement": "The functionals disagree on the sign at 300 °C, where they differ by up to 0.40 eV, or 211% of its mean size.", "by_other_methods": {"about": "Enthalpy at 298 K, partly from measurement. The gases and the solid's free atoms are in each method, in Gaussians, with rev-vdW-DF2's vibrations. The atoms condense by their elements' measured enthalpies of sublimation (CRC Handbook, 2000), and a compound forms from its elements in rev-vdW-DF2. It has no spin–orbit coupling, whose lowering of a heavy atom would put deposition further downhill. No rate or simulation uses it. Against the tabulated enthalpies of 12 reductions of gaseous halides and oxides by H₂, the mean absolute error was 0.46 eV (20% of the mean size) in ωB97M-V, 0.55 (23%) in ωB97M(2) and 0.35 (15%) in CCSD(T). So ωB97M-V missed our pass mark (0.5 eV and 15%). On the 26 reactions by which the slabs' methods were checked, the mean absolute error was 0.72 eV (21% of the mean size) in ωB97M-V, 0.85 (25%) in ωB97M(2) and 0.32 (9.4%) in CCSD(T). On the 3 that burn ligands, the mean absolute error was 1.68 eV (2.7% of the mean size) in ωB97M-V, 1.68 (2.7%) in ωB97M(2) and 0.32 (2.1%) in CCSD(T) (on the 1 that gave a value). No scored case had Rh or Ir.", "enthalpy_at_25_°C_eV": {"CCSD(T)": 2.28, "ωB97M-V": 1.98, "ωB97M(2)": 2.8}}}, "doses": [{"dose": "Ir(acac)(CO)2", "sum": "Ir(acac)(CO)2(g) → Ir(s) + CH3C(O)CHCCH2(g) + 1/2 CO2(g) + 3/2 CO(g) + 1/2 H2O(g)", "steps": [{"step": "Ir(acac)(CO)2(g) → Ir(acac)(CO)2*", "rev-vdW-DF2": [-2.76, 0.0, 3.6, 3.6, 3.6], "r²SCAN+rVV10": [-3.34, 0.0, 3.6, 3.6, 3.6], "optB88-vdW": [-2.64, 0.0, 3.6, 3.6, 3.6], "RPBE": [-0.68, 0.0, 3.6, 3.4, 2.6]}, {"step": "Ir(acac)(CO)2* → Ir(CO)2* + acac*", "rev-vdW-DF2": [-1.32, 0.16, 12.2, 12.5, 12.7], "r²SCAN+rVV10": [-1.43, 0.26, 11.1, 11.6, 12.0], "optB88-vdW": [-1.2, 0.08, 13.0, 13.1, 13.1], "RPBE": [-1.1, 0.0, 13.0, 13.1, 13.1], "bonds_at_the_saddle": "Ir–O 2.60 Å", "log10_prefactor": 13.9}, {"step": "acac* → CH3C(O)CHC(CH2)O* + H*", "rev-vdW-DF2": [-0.31, 0.46, 10.2, 10.8, 11.3], "r²SCAN+rVV10": [-0.55, 0.5, 9.7, 10.5, 11.0], "optB88-vdW": [-0.17, 0.34, 11.4, 11.9, 12.2], "RPBE": [-0.15, 0.2, 12.9, 13.1, 13.1], "bonds_at_the_saddle": "C–H 1.42 Å", "log10_prefactor": 14.9}, {"step": "CH3C(O)CHC(CH2)O* → CH3C(O)CHCCH2* + O*", "rev-vdW-DF2": [1.0, 1.42, -0.4, 2.2, 4.0], "r²SCAN+rVV10": [1.21, 1.6, -2.3, 0.6, 2.7], "optB88-vdW": [0.82, 1.22, 1.7, 4.0, 5.5], "RPBE": [0.71, 1.16, 2.4, 4.5, 6.0], "bonds_at_the_saddle": "C–O 2.47 Å", "log10_prefactor": 14.7}, {"step": "CH3C(O)CHCCH2* → CH3C(O)CHCCH2(g)", "rev-vdW-DF2": [2.94, 2.94, -10.4, -5.1, -1.4], "r²SCAN+rVV10": [3.31, 3.31, -14.4, -8.4, -4.2], "optB88-vdW": [2.85, 2.85, -9.5, -4.4, -0.8], "RPBE": [1.54, 1.54, 4.4, 7.2, 9.1], "log10_prefactor": 20.7}, {"step": "Ir(CO)2* → Ir(CO)* + CO*", "rev-vdW-DF2": [0.51, 1.22, -0.7, 1.5, 3.1], "r²SCAN+rVV10": [0.63, 1.43, -2.9, -0.3, 1.6], "optB88-vdW": [0.49, 1.14, 0.1, 2.2, 3.7], "RPBE": [0.55, 1.2, -0.5, 1.7, 3.2], "bonds_at_the_saddle": "Ir–C 3.02 Å", "log10_prefactor": 12.3}, {"step": "Ir(CO)* → Ir* + CO*", "rev-vdW-DF2": [0.98, 1.49, -3.3, -0.5, 1.4], "r²SCAN+rVV10": [1.12, 1.62, -4.6, -1.7, 0.4], "optB88-vdW": [0.94, 1.48, -3.2, -0.4, 1.5], "RPBE": [1.11, 1.63, -4.8, -1.8, 0.3], "bonds_at_the_saddle": "Ir–C 2.64 Å", "log10_prefactor": 12.5}, {"step": "CO* + O* → CO2*", "times": "1/2", "rev-vdW-DF2": [-0.41, 0.23, 10.5, 10.9, 11.2], "r²SCAN+rVV10": [-0.5, 0.22, 10.5, 10.9, 11.3], "optB88-vdW": [-0.34, 0.21, 10.6, 11.1, 11.3], "RPBE": [-0.39, 0.19, 10.9, 11.3, 11.5], "bonds_at_the_saddle": "C–O 2.06 Å", "log10_prefactor": 12.9}, {"step": "CO2* → CO2(g)", "times": "1/2", "rev-vdW-DF2": [0.97, 0.97, 6.3, 8.0, 9.2], "r²SCAN+rVV10": [1.22, 1.22, 3.6, 5.8, 7.3], "optB88-vdW": [0.95, 0.95, 6.6, 8.2, 9.4], "RPBE": [0.3, 0.3, 13.0, 13.1, 13.1], "log10_prefactor": 16.6}, {"step": "CO* → CO(g)", "times": "3/2", "rev-vdW-DF2": [1.51, 1.51, 0.9, 3.5, 5.4], "r²SCAN+rVV10": [1.62, 1.62, -0.3, 2.5, 4.5], "optB88-vdW": [1.44, 1.44, 1.6, 4.1, 5.9], "RPBE": [1.07, 1.07, 5.5, 7.3, 8.6], "log10_prefactor": 16.8}, {"step": "H* + O* → OH*", "times": "1/2", "rev-vdW-DF2": [-1.06, 0.36, 9.6, 10.2, 10.6], "r²SCAN+rVV10": [-1.05, 0.49, 8.3, 9.1, 9.7], "optB88-vdW": [-1.09, 0.38, 9.5, 10.1, 10.5], "RPBE": [-1.2, 0.29, 10.4, 10.9, 11.2], "bonds_at_the_saddle": "O–H 1.57 Å", "log10_prefactor": 13.4}, {"step": "OH* + H* → H2O*", "times": "1/2", "rev-vdW-DF2": [0.89, 1.1, 1.2, 3.2, 4.6], "r²SCAN+rVV10": [1.04, 1.25, -0.4, 1.9, 3.5], "optB88-vdW": [0.91, 1.16, 0.6, 2.6, 4.1], "RPBE": [0.87, 1.15, 0.7, 2.7, 4.2], "bonds_at_the_saddle": "O–H 1.22 Å", "log10_prefactor": 12.8}, {"step": "H2O* → H2O(g)", "times": "1/2", "rev-vdW-DF2": [0.73, 0.73, 8.5, 9.6, 10.4], "r²SCAN+rVV10": [0.92, 0.92, 6.5, 8.0, 9.0], "optB88-vdW": [0.68, 0.68, 9.0, 10.1, 10.8], "RPBE": [0.33, 0.33, 12.7, 13.1, 13.1], "log10_prefactor": 16.0}, {"step": "Ir* → Ir(s)", "reaction_energy_eV": {"rev-vdW-DF2": -1.2, "r²SCAN+rVV10": -1.33, "optB88-vdW": -1.1, "RPBE": -1.08}}]}]}, "competing_reactions": {"fastest_steps_of_each_reactant_and_ligand": {"Ir(acac)(CO)2*": [{"step": "Ir(acac)(CO)2* → Ir(CO)2* + acac*", "values": "as above"}, {"step": "Ir(acac)(CO)2* → Ir(CH3C(O)CHC(CH2)O)(CO)2* + H*", "rev-vdW-DF2": [-0.28, 0.45, 8.5, 9.1, 9.5], "r²SCAN+rVV10": [-0.5, 0.35, 9.6, 10.0, 10.2], "optB88-vdW": [-0.24, 0.45, 8.5, 9.0, 9.5], "RPBE": [-0.41, 0.62, 6.7, 7.5, 8.2], "bonds_at_the_saddle": "C–H 1.53 Å", "log10_prefactor": 13.0}, {"step": "Ir(acac)(CO)2* → Ir(acac)(CO)* + CO*", "rev-vdW-DF2": [-0.99, 0.46, 8.2, 9.1, 9.7], "r²SCAN+rVV10": [-1.09, 0.63, 6.5, 7.6, 8.5], "optB88-vdW": [-0.87, 0.34, 9.6, 10.2, 10.7], "RPBE": [-0.73, 0.1, 12.1, 12.3, 12.4], "bonds_at_the_saddle": "Ir–C 2.07 Å", "log10_prefactor": 13.2}, {"step": "Ir(acac)(CO)2* → Ir(acac)(CO)2(g)", "rev-vdW-DF2": [2.76, 2.76, -10.1, -5.1, -1.5], "r²SCAN+rVV10": [3.34, 3.34, -16.3, -10.2, -5.9], "optB88-vdW": [2.64, 2.64, -8.8, -4.0, -0.6], "RPBE": [0.68, 0.68, 12.1, 13.1, 13.1], "log10_prefactor": 19.2}], "SiCl4*": [{"step": "SiCl4* → SiCl4(g)", "rev-vdW-DF2": [0.44, 0.44, 11.6, 12.3, 12.7], "r²SCAN+rVV10": [0.52, 0.52, 10.7, 11.5, 12.0], "optB88-vdW": [0.55, 0.55, 10.5, 11.3, 11.8], "RPBE": [-0.28, 0.0, 13.0, 13.1, 13.1], "log10_prefactor": 16.1}, {"step": "SiCl4* → SiCl3* + Cl*", "rev-vdW-DF2": [-1.71, 0.79, 4.2, 5.7, 6.7], "r²SCAN+rVV10": [-1.91, 0.81, 3.9, 5.4, 6.5], "optB88-vdW": [-1.57, 0.88, 3.2, 4.8, 6.0], "RPBE": [-1.31, 1.1, 0.8, 2.9, 4.3], "bonds_at_the_saddle": "Si–Cl 2.16 Å", "log10_prefactor": 12.6}], "H2*": [{"step": "H2* → H2(g)", "rev-vdW-DF2": [0.06, 0.06, 11.8, 11.7, 11.6], "r²SCAN+rVV10": [0.07, 0.07, 11.6, 11.6, 11.5], "optB88-vdW": [0.07, 0.07, 11.7, 11.6, 11.6], "RPBE": [-0.02, 0.0, 12.6, 12.4, 12.2], "log10_prefactor": 12.2}, {"step": "H2* → 2 H*", "rev-vdW-DF2": [-0.66, 0.42, 6.4, 7.2, 7.7], "r²SCAN+rVV10": [-0.99, 0.4, 6.6, 7.3, 7.8], "optB88-vdW": [-0.51, 0.43, 6.4, 7.1, 7.7], "RPBE": [-0.48, 0.53, 5.3, 6.2, 6.9], "bonds_at_the_saddle": "H–H 0.79 Å", "log10_prefactor": 10.9}], "acac*": [{"step": "acac* → CH3C(O)CHC(CH2)O* + H*", "values": "as above"}], "CO*": [{"step": "CO* → CO(g)", "values": "as above"}, {"step": "CO* → C* + O*", "rev-vdW-DF2": [1.82, 2.46, -13.0, -8.5, -5.4], "r²SCAN+rVV10": [1.65, 2.65, -15.1, -10.2, -6.8], "optB88-vdW": [1.86, 2.35, -11.9, -7.6, -4.6], "RPBE": [1.94, 2.48, -13.2, -8.7, -5.5], "bonds_at_the_saddle": "C–O 2.24 Å", "log10_prefactor": 13.1}]}, "the_precursor_alone": {"about": "One dose and purge of the precursor on the clean face at 400 °C, in rev-vdW-DF2's simulation.", "gases_given_off_less_taken_up_per_nm2": {"CO(g)": 65, "Ir(acac)(CO)2(g)": -35, "CH3C(O)CHCCH2(g)": 34, "H2O(g)": 17, "CO2(g)": 4.4, "H2(g)": 0.11, "CH3CCH(g)": 0.086}, "left_on_each_nm2": {"O*": 13, "SiOC(CH3)(CHC(CH3)(O))*": 0.45}, "one_of_its_routes": "Ir(acac)(CO)2(g) → Ir(s) + CH3C(O)CHCCH2(g) + 2 CO(g) + 1/2 H2O(g) + 1/2 O*", "steps": [{"step": "Ir(acac)(CO)2(g) → Ir(acac)(CO)2*", "values": "as above"}, {"step": "Ir(acac)(CO)2* → Ir(CO)2* + acac*", "values": "as above"}, {"step": "acac* → CH3C(O)CHC(CH2)O* + H*", "values": "as above"}, {"step": "CH3C(O)CHC(CH2)O* → CH3C(O)CHCCH2* + O*", "values": "as above"}, {"step": "CH3C(O)CHCCH2* → CH3C(O)CHCCH2(g)", "values": "as above"}, {"step": "Ir(CO)2* → Ir(CO)* + CO*", "values": "as above"}, {"step": "Ir(CO)* → Ir* + CO*", "values": "as above"}, {"step": "CO* → CO(g)", "times": "2", "values": "as above"}, {"step": "H* + O* → OH*", "times": "1/2", "values": "as above"}, {"step": "OH* + H* → H2O*", "times": "1/2", "values": "as above"}, {"step": "H2O* → H2O(g)", "times": "1/2", "values": "as above"}, {"step": "Ir* → Ir(s)", "values": "as above"}]}, "by_thermodynamics": {"about": "Each reactant's most favourable overall reaction by itself or with the film, whatever its rate, among the calculated solids and this network's gases, by rev-vdW-DF2's free energy at 300 °C.", "Ir(acac)(CO)2": {"reaction": "7/2 IrSi(s) + Ir(acac)(CO)2(g) → 3/2 Ir3Si(s) + 2 SiO2(s) + 21/4 C(s) + 7/4 CH4(g)", "electronic energy, and free energy at 200, 300 and 400 °C with each gas at 1 bar, in eV": {"rev-vdW-DF2": [-9.79, -9.43, -9.35, -9.25], "r²SCAN+rVV10": [-10.62, -10.26, -10.17, -10.08], "optB88-vdW": [-10.16, -9.8, -9.72, -9.62], "RPBE": [-7.4, -7.03, -6.95, -6.85]}, "agreement": "The functionals agree on the sign at 300 °C, where they differ by up to 3.22 eV, or 36% of its mean size."}, "SiCl4": "none", "H2": "none"}, "decomposition_in_the_gas": {"method": "Single points in Gaussian bases in our DFT code, on PBE0-D3(BJ) structures, for the single steps that a search with the learned potential OrbMol-v2 found likeliest. Saddles have transition-state theory's rates, and bonds that break without one a ceiling, from rejoining at every collision. The rates are for 10 Pa of the vapour in 100 Pa of N2, and are forward ones alone, so less is lost where the products rejoin. Surfaces, chains and routes of several steps aren't counted, and can be far faster. Against 5 measured rates of silanes' and aluminium alkyls' eliminations at high pressure, the rates were off by a mean factor of 18.1 in ωB97M-V, 19.8 in PBE0-D3(BJ) and 86.0 in r²SCAN-D4. As free-energy barriers, in ωB97M-V, 8 differences between them of over 0.2 eV (0.68 on average) were 29% off, and 100% had the right sign. So ωB97M-V missed our pass mark (tenfold, with differences under 50% off and 85% right in sign). No transition metal's rate was checked, nor the slowing at low pressure. These rates aren't in the simulation.", "Ir(acac)(CO)2": {"fastest_at_400_°C": "Ir(acac)(CO)2 → Ir(acac)(CO) + CO", "log10 of a ceiling on the calculated channels' forward rate per second at 200, 300 and 400 °C": {"ωB97M-V": [-11.7, -6.4, -2.7], "PBE0-D3(BJ)": [-14.8, -9.0, -5.0], "r²SCAN-D4": [-15.8, -9.8, -5.7], "ωB97M(2)": [-13.8, -8.1, -4.2], "CCSD(T)": [-12.9, -7.4, -3.6]}}, "SiCl4": {"fastest_at_400_°C": "SiCl4 → SiCl3 + Cl", "log10 of a ceiling on the calculated channels' forward rate per second at 200, 300 and 400 °C": {"ωB97M-V": [-33.7, -25.2, -19.3], "PBE0-D3(BJ)": [-31.8, -23.6, -18.0], "r²SCAN-D4": [-31.6, -23.5, -17.9], "ωB97M(2)": [-33.3, -24.9, -19.1], "CCSD(T)": [-32.7, -24.4, -18.6]}}, "H2": {"fastest_at_400_°C": "H2 → 2 H", "log10 of a ceiling on the calculated channels' forward rate per second at 200, 300 and 400 °C": {"ωB97M-V": [-39.8, -31.6, -25.8], "PBE0-D3(BJ)": [-38.0, -30.1, -24.5], "r²SCAN-D4": [-39.4, -31.3, -25.6], "ωB97M(2)": [-39.8, -31.6, -25.8], "CCSD(T)": [-40.2, -31.9, -26.1]}}}}, "simulated_growth": {"about": "Simulated every 25 °C. Growth is the metal's atoms a nm² in the last cycle, and counts from 0.15. It's unlimited, as in chemical vapour deposition, if it's over 30 or if a dose of the precursor by itself still deposits over a quarter as much after 200 to 1,900 s of it, on the shared steps, which lack any traps or routes that this cycle's add. That deposit may then still be changing, by tenfold or more. What one reactant deposits otherwise is named at about that share, and etching is a net loss of the metal. Such rates assume an endless supply of gas. Self-limited growth needn't be saturated, since the cycle may clear the residues that stop a reactant by itself. A window is where growth is self-limited, the metal's share of the deposit is within 9 at.% of the film's, the precursor doesn't go on depositing with its residues, and no foreign solid is named. One is named only if it's favoured at the end of every dose (in unlimited growth, of the precursor's), among the elements and the incomplete set of compounds, nearly all binary, that were calculated. The face also has to hold over one atom a nm² of each of its foreign elements, even if only in whole ligands, so a solid may be favoured within a window too. Of several, the one that gains most for each of its atoms is named, though another may be more stable. All four functionals put every checked deposition from a halide, a carbonyl or RuO4 too far uphill, by about half of its enthalpy's mean size, so a lack of growth, or etching, may be false even where they agree.", "doubt": "Any metal from the precursor by itself grows at this compound face's rates, though it would soon cover the face, so such growth may be false. As the precursor lands, a ligand already lets go of much of its hold on the metal, so its binding includes that, and its first barriers aren't those of the whole molecule. Whether a search finds such a form is partly chance, and can make similar precursors' binding differ by over 2 eV. The precursor's carbon has no sink in the model's main runs, so any that stays shuts the face, and limits the growth by assumption. A lack of deposition by the precursor alone, or a window's upper end, is therefore no sign that it's stable. In the other limit, if its carbon can also become graphite with no barrier, which may be too easy, the precursor alone first goes on depositing at 550 °C in rev-vdW-DF2. Only bare C atoms and chains become graphite, so any other fragments can jam the face, and delay that by over 100 K. Near or below the simulated amounts of O*, DFT's layers rebuild the face or react, so their saturation is unsure, and a real face may go on reacting.", "rev-vdW-DF2": {"outcomes": {"50 °C": "no growth of IrSi, with solid SiO2 favoured", "75 °C": "no growth of IrSi", "100 to 200 °C": "no growth of IrSi, with solid SiO2 favoured", "225 to 250 °C": "self-limited growth, off the film's composition, with solid SiO2 favoured", "275 to 375 °C": "self-limited growth, off the film's composition", "400 to 650 °C": "unlimited growth, off the film's composition, with solid SiO2 favoured"}, "°C": [100, 150, 200, 250, 300, 350, 400], "Ir in a cycle": [0, 0, 0.075, 1.4, 5.8, 18, 34], "Si in a cycle": [0, 0, 0.0054, 0.049, 0.31, 0.72, 0.81], "Ir from the precursor alone, with no sink for its carbon": [0, 0, 0.014, 0.02, 0, 0, 0], "Ir from the precursor alone, if its residues can form solids, and its carbon graphite, with no barrier": [0, 0, 0.014, 0.02, 0, 0, 0], "C left in broken ligands by its first dose": [7.7, 7.6, 6.4, 3.2, 0, 0.0056, 2.2], "at_200_°C_where_the_cycles_give_no_growth": {"left_on_each_nm2": {"Ir(CO)*": 3.7, "H*": 3.1, "Cl*": 2.8, "Ir(CO)2*": 0.8}, "most_limiting_step": "Ir(CO)* → Ir* + CO*, in the dose and purge of SiCl4. Its barrier on the bare face is 1.49 eV. Made ten times faster both ways, it raises the growth a few cycles later from 0.075 to 0.32, the most of 21 tried that pile up no residue. Over the last 20 of 200 more cycles the mean growth is 0.32 with that haste, and 0.075 without. It makes a bare adatom, which real growth may not need."}}, "r²SCAN+rVV10": {"outcomes": {"50 to 75 °C": "no growth of IrSi, with solid SiO2 favoured", "100 to 125 °C": "no growth of IrSi", "150 to 250 °C": "no growth of IrSi, with solid SiO2 favoured", "275 to 325 °C": "self-limited growth, off the film's composition, with solid SiO2 favoured", "350 to 425 °C": "self-limited growth, off the film's composition", "450 to 650 °C": "unlimited growth, off the film's composition, with solid SiO2 favoured"}, "°C": [100, 150, 200, 250, 300, 350, 400], "Ir in a cycle": [0, 0, 0, 0.087, 1.1, 5.3, 16], "Si in a cycle": [0, 0, 0, 0.0089, 0.07, 0.33, 0.74], "Ir from the precursor alone, with no sink for its carbon": [0, 0, 0, 0.02, 0.025, 0, 0], "Ir from the precursor alone, if its residues can form solids, and its carbon graphite, with no barrier": [0, 0, 0, 0.02, 0.025, 0, 0], "C left in broken ligands by its first dose": [9.0, 8.4, 7.7, 5.1, 1.5, 0.16, 0.11], "at_250_°C_where_the_cycles_give_no_growth": {"left_on_each_nm2": {"H*": 8.5, "Cl*": 3.4, "Ir(CO)*": 2.4, "Ir(CO)2*": 1.8}, "most_limiting_step": "Ir(CO)* → Ir* + CO*, in the dose and purge of SiCl4. Its barrier on the bare face is 1.62 eV. Made ten times faster both ways, it raises the growth a few cycles later from 0.087 to 0.21, the most of 20 tried that pile up no residue. Over the last 20 of 200 more cycles the mean growth is 0.21 with that haste, and 0.087 without. It makes a bare adatom, which real growth may not need."}}, "optB88-vdW": {"outcomes": {"50 to 200 °C": "no growth of IrSi, with solid SiO2 favoured", "225 to 250 °C": "self-limited growth, off the film's composition, with solid SiO2 favoured", "275 to 400 °C": "self-limited growth, off the film's composition", "425 to 650 °C": "unlimited growth, off the film's composition, with solid SiO2 favoured"}, "°C": [100, 150, 200, 250, 300, 350, 400], "Ir in a cycle": [0, 0, 0.11, 2.4, 6.2, 19, 29], "Si in a cycle": [0, 0, 0, 0.039, 0.23, 0.78, 1.0], "Ir from the precursor alone, with no sink for its carbon": [0, 0, 0.019, 0.017, 0, 0, 0], "Ir from the precursor alone, if its residues can form solids, and its carbon graphite, with no barrier": [0, 0, 0.019, 0.017, 0, 0, 0], "C left in broken ligands by its first dose": [7.7, 7.3, 2.6, 1.6, 0.09, 0.1, 1.4], "at_200_°C_where_the_cycles_give_no_growth": {"left_on_each_nm2": {"Ir(CO)*": 4.2, "Cl*": 4.2, "H*": 0.73, "Ir(CO)2*": 0.3}, "most_limiting_step": "Ir(CO)* → Ir* + CO*, in the dose and purge of SiCl4. Its barrier on the bare face is 1.48 eV. Made ten times faster both ways, it raises the growth a few cycles later from 0.11 to 0.6, the most of 18 tried that pile up no residue. Over the last 20 of 200 more cycles the mean growth is 0.6 with that haste, and 0.11 without. It makes a bare adatom, which real growth may not need."}}, "RPBE": {"outcomes": {"50 to 125 °C": "no growth of IrSi, with solid SiO2 favoured", "150 to 200 °C": "no growth of IrSi", "225 to 250 °C": "no growth of IrSi, with solid SiO2 favoured", "275 to 650 °C": "self-limited growth, off the film's composition"}, "°C": [100, 150, 200, 250, 300, 350, 400], "Ir in a cycle": [0, 0, 0, 0.12, 1.5, 3.1, 5.3], "Si in a cycle": [0, 0, 0, 0, 0, 0, 0], "Ir from the precursor alone, with no sink for its carbon": [0, 0, 0, 0.013, 0.029, 0.017, 0.018], "Ir from the precursor alone, if its residues can form solids, and its carbon graphite, with no barrier": [0, 0, 0, 0.013, 0.029, 0.017, 0.018], "C left in broken ligands by its first dose": [5.4, 0, 0, 0, 0, 0, 0], "at_250_°C_where_the_cycles_give_no_growth": {"left_on_each_nm2": {"Ir(CO)*": 4.6, "H*": 0.12}, "most_limiting_step": "Ir(CO)* → Ir* + CO*, in the dose and purge of SiCl4. Its barrier on the bare face is 1.63 eV. Made ten times faster both ways, it raises the growth a few cycles later from 0.12 to 0.89, the most of 15 tried that pile up no residue. Over the last 20 of 200 more cycles the mean growth is 0.89 with that haste, and 0.12 without. It makes a bare adatom, which real growth may not need."}}, "rev-vdW-DF2, if every adsorbate crowds every other": {"50 to 200 °C": "no growth of IrSi, with solid SiO2 favoured", "225 °C": "self-limited growth, off the film's composition, with solid C favoured", "250 °C": "self-limited growth, off the film's composition, with solid SiO2 favoured", "275 to 375 °C": "self-limited growth, off the film's composition", "400 to 650 °C": "unlimited growth, off the film's composition, with solid SiO2 favoured"}, "rev-vdW-DF2, if a metal atom can join or leave the film with one halogen, as at a kink": {"50 °C": "no growth of IrSi, with solid SiO2 favoured", "75 °C": "no growth of IrSi", "100 to 200 °C": "no growth of IrSi, with solid SiO2 favoured", "225 to 250 °C": "self-limited growth, off the film's composition, with solid SiO2 favoured", "275 to 375 °C": "self-limited growth, off the film's composition", "400 to 650 °C": "unlimited growth, off the film's composition, with solid SiO2 favoured"}}, "one_simulated_cycle": {"about": "Cycle 54 of rev-vdW-DF2's simulation at 300 °C, on each nm². Only the largest amounts are given.", "doses": [{"dose": "Ir(acac)(CO)2", "gases_given_off_less_taken_up": {"CO(g)": 8.0, "Ir(acac)(CO)2(g)": -5.8, "CH3C(O)CHCCH2(g)": 5.6, "CO2(g)": 2.7, "H2O(g)": 2.6, "Hacac(g)": 0.14, "H2(g)": 0.094}, "left_after_its_purge": {"Cl*": 1.5, "Ir(CO)*": 0.86, "O*": 0.22, "OH*": 0.08}, "change_in_solids": {"Ir(s)": 5.0}}, {"dose": "SiCl4", "gases_given_off_less_taken_up": {"CO(g)": 0.55, "SiCl4(g)": -0.31, "CO2(g)": 0.3, "H2(g)": 0.017, "C2H4(g)": 0.011, "HCl(g)": 0.0071}, "left_after_its_purge": {"Cl*": 2.8}, "change_in_solids": {"Ir3Si(s)": 0.3, "Ir(s)": -0.072}}, {"dose": "H2", "gases_given_off_less_taken_up": {"HCl(g)": 1.2, "H2(g)": -0.62, "CO(g)": 0.014}, "left_after_its_purge": {"Cl*": 1.5}, "change_in_solids": {}}]}, "simulated_window_up_to_400_°C": {"rev-vdW-DF2": "none", "r²SCAN+rVV10": "none", "optB88-vdW": "none", "RPBE": "none", "agreement": "No functional has one.", "rev-vdW-DF2, if every adsorbate crowds every other": "none", "rev-vdW-DF2, if a metal atom can join or leave the film with one halogen, as at a kink": "none", "self-limited growth, without the window's other conditions": {"rev-vdW-DF2": "225 to 375 °C", "r²SCAN+rVV10": "275 to 400 °C", "optB88-vdW": "225 to 400 °C", "RPBE": "275 to 400 °C"}}}